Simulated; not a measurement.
{"property": "hyperfine couplings of a paramagnetic defect, as ESR and ENDOR would see them", "host": "tetragonal SrTiO₃", "formula": "SrTiO3", "defect": "Zn on a site of Ti", "symbol": "Zn_Ti", "charge": -1, "spin_S": "1/2", "method": "Every coupling is calculated by DFT, and not measured, in the plane-wave PAW program VASP 6.6.1 (a patched build), with the tensors as in Szász, Hornos, Marsman and Gali (Phys. Rev. B 88, 075202). Each is under its method's name: the screened hybrid HSE06; DD-PBE0, an unscreened hybrid with a share of 1/ε∞ = 0.177 of exact exchange (with ε∞ from r²SCAN in our DFT code); the meta-GGA r²SCAN; or the GGA PBEsol. With less exact exchange a trapped carrier tends to spread further. The cell has 130 sites, on r²SCAN's lattice from our DFT code, with the Γ point alone, a cutoff of 400 eV and the PAW files O, Sr_sv_GW, Ti_sv and Zn_GW. The starting structure and the spin came from an earlier search over sites, shapes and spins, in r²SCAN and HSE06 in our DFT code. HSE06 relaxed it at that spin, aiming at forces under 0.05 eV/Å. Each method was then made self-consistent at that one structure and spin, from HSE06's orbitals. The contact term includes VASP's perturbative term for the core's polarisation at O and Ti, which VASP finds with a GGA's potential in every method. It leaves out the frozen core's polarisation at Sr and Zn. The calculation is scalar-relativistic, with no spin–orbit coupling, and so has no g shift and no orbital term. It has no vibrations either. Nuclear spins, moments and abundances are from EasySpin's table, after Stone (IAEA INDC(NDS)-0658 and 0650). For Zn the quadrupole moment is from Stone's later table (INDC(NDS)-0833).", "lab_check": "For nuclei other than transition-metal guests' own, the method passed its check against 73 measured couplings of 45 centres: HSE06's median error in a coupling's size was 7%, with 65 within 30%. DD-PBE0's was 7%, r²SCAN's 10% and PBEsol's 19%. HSE06's median error in 16 measured quadrupole couplings' sizes was 8%, and 58 of 71 centres had the point group of their source's model. Signs weren't checked, and many of the measured values were read from abstracts or from others' tables. Another 8 measured centres have no finished calculation.", "known_error": "In tests in HSE06 on a few centres, the largest coupling of the atom with the most spin changed by up to 7% in a cell twice as large (5 centres, in SiC, AlN, Si₃N₄ and HfO₂), by up to 3% with a higher cutoff and finer grids (9 centres), and by under 1% when relaxed further (10). In the first two of those tests, weaker couplings changed by up to 11% and 6%. All of those were at the Γ point. For five more centres in smaller cells of InGaZnO₄, In₂O₃ and ZnO, three of them at a mean-value point, the higher cutoff and finer grids changed none by over 4%. In narrower gaps the spin reaches further, and the errors are larger: for Se⁺ in Si, in PBEsol, 512 sites on a mesh changed the nearest Si's coupling by about 20%, and a weaker one by over a factor of two. Each PAW file was tested on a few small radicals or free ions, against all-electron X2C in PySCF in the same functional, with the coupling's operator by our own code. Each isotope below has VASP's error in a for the worst test with s-like spin, and for the worst with pure p or d spin, whose a comes from polarisation alone, where there was such a test. Those errors are percentages of the all-electron HSE06 value, and a positive one lies on the side away from zero. With p or d spin, much of r²SCAN's and PBEsol's difference from HSE06 in a is this error in the core's treatment, so b and the atoms' spins compare the functionals more fairly. The field gradients weren't tested in that way. Quadrupole couplings of B, Zn, Ga, Ge and In may be somewhat off. Searching 47 defects again, with three times the random moves, found a state that was over 0.1 eV lower at 5 of their 154 stable charges (3%), all in oxides.", "definitions": "Couplings are for H = S·A·I, with the state's whole spin S, and include the sign of the isotope's magnetic moment. The isotropic part a is the contact term. The axial part b is half of the dipolar principal value of largest size, so an axial tensor has a + 2b along its axis and a − b across it. At g = 2, 28.0 MHz splits a line by 1 mT. Vzz is the electric field gradient's principal value of largest size, and η is |Vxx − Vyy|/|Vzz|. In the methods other than HSE06, b and Vzz are from the principal values whose axes lie nearest to HSE06's. An atom's spin is the net spin, in electrons, of all the space that is nearer to it than to any other atom, so a vacancy's is shared among its neighbours. The parts by angular momentum are those within its PAW sphere, which misses much of a diffuse orbital and can take in some of a neighbour's. Places are in Å from the defect's middle. They and the axes are in the Cartesian frame of the primitive cell below. A small v is a vacancy.", "notes": ["In the search this charge was never the lowest, at any Fermi level in the gap, so it would be seen only out of equilibrium, as after light or irradiation.", "A list of an atom's neighbours stops at twelve, so more can lie within its range of lengths.", "In the search for starts, HSE06's perfect cell of this host gained energy by distorting, so some of the distortion here may be the host's own."], "structure_in_HSE06": {"in_words": "One Zn lies on a 6-fold site of Ti, with 6 O at 2.04 to 2.15 Å.", "atoms_as_element_x_y_z_spin": ["Zn 0.00 0.00 0.00 0.02", "O 1.35 -1.52 -0.07 0.01", "O 1.47 1.40 0.18 0.00", "O -1.41 1.48 0.01 0.01", "O -0.12 -0.17 2.04 0.00", "O -1.50 -1.39 -0.24 0.02", "O 0.20 0.29 -2.12 0.53", "Sr -2.73 0.00 1.87 0.00", "Sr 0.01 2.74 1.89 0.00", "Sr 0.01 -2.75 1.88 0.00", "Sr 2.76 -0.01 1.90 0.00", "Sr 2.75 -0.02 -2.00 0.00", "Sr 0.00 2.79 -1.98 0.00", "Sr -2.79 0.02 -2.01 0.00", "Sr 0.01 -2.80 -2.00 0.00", "O 1.25 1.38 -3.91 0.41"]}, "spin_on_all_atoms_by_element": {"HSE06": {"O": 1.04, "Sr": -0.01, "Ti": -0.05, "Zn": 0.02}, "DD-PBE0": {"O": 1.03, "Sr": -0.01, "Ti": -0.04, "Zn": 0.02}, "r²SCAN": {"O": 1.02, "Sr": -0.01, "Ti": -0.04, "Zn": 0.03}, "PBEsol": {"O": 1.01, "Sr": -0.01, "Ti": -0.04, "Zn": 0.04}}, "isotopes": {"⁶⁷Zn": {"I": "5/2", "γ/2π_MHz/T": 2.669, "Q_barn": 0.122, "natural_abundance_percent": 4.1, "tests_on_radicals": {"with s-like spin": {"all_electron_a_in_HSE06_MHz": 577, "VASP's_error_percent": {"HSE06": -2, "r²SCAN": -1, "PBEsol": 0}}, "VASP's_error_in_b_in_HSE06_percent": 3}}, "¹⁷O": {"I": "5/2", "γ/2π_MHz/T": -5.774, "Q_barn": -0.0256, "natural_abundance_percent": 0.038, "tests_on_radicals": {"with s-like spin": {"all_electron_a_in_HSE06_MHz": -275, "VASP's_error_percent": {"HSE06": 3, "r²SCAN": 15, "PBEsol": 6}}, "with pure p spin": {"all_electron_a_in_HSE06_MHz": -58.8, "VASP's_error_percent": {"HSE06": 5, "r²SCAN": 69, "PBEsol": 19}}, "VASP's_error_in_b_in_HSE06_percent": 2}}, "⁸⁷Sr": {"I": "9/2", "γ/2π_MHz/T": -1.851, "Q_barn": 0.305, "natural_abundance_percent": 7.0, "tests_on_radicals": {"with s-like spin": {"all_electron_a_in_HSE06_MHz": -405, "VASP's_error_percent": {"HSE06": -2, "r²SCAN": 24, "PBEsol": -1}}, "VASP's_error_in_b_in_HSE06_percent": 8}}, "⁴⁷Ti": {"I": "5/2", "γ/2π_MHz/T": -2.404, "Q_barn": 0.302, "natural_abundance_percent": 7.44, "tests_on_radicals": {"with pure d spin": {"all_electron_a_in_HSE06_MHz": 54.8, "VASP's_error_percent": {"HSE06": 21, "r²SCAN": -7}}, "with s-like spin": {"all_electron_a_in_HSE06_MHz": -40.1, "VASP's_error_percent": {"HSE06": -18, "r²SCAN": 28, "PBEsol": -20}}, "VASP's_error_in_b_in_HSE06_percent": 6}}}, "about_the_shells": "No symmetry was imposed on the runs. The approximate point group has those of the crystal's operations that keep the nearby atoms within 0.07 Å (0.2 Å in a flexible network, if its bonds match), and the main spins and their couplings within 15%, in HSE06 or on a mesh if one was run. Spins and tensors are averaged over it, since the supercell and its k-point often have less symmetry than the defect. Where they split like nuclei by more than that, the group found is too low. A shell is the nuclei of one element that lie about as far from the defect's middle and whose principal values match within about 5% of the largest, by symmetry or by chance. Its values are their mean, and its place, neighbours and axis are those of one of them. Only the defect's own atoms, those with the most spin and the most strongly coupled are given, and none that lies nearly as close to the defect's image in the next cell. The values are for one frozen structure, whose spin can be gathered on fewer atoms than ESR finds. A real centre that hops or tunnels between like distortions shows their average, and one on another of the host's sites may differ.", "approximate_point_group": "C1", "shells": [{"nucleus": "⁶⁷Zn", "count": 1, "role": "the defect's own", "place_Å": "0.00 0.00 0.00", "from_the_nearest_atom_with_the_most_spin_Å": 2.15, "neighbours": "6 O at 2.04 to 2.15 Å", "spin_on_each_atom": {"HSE06": 0.017, "DD-PBE0": 0.021, "r²SCAN": 0.031, "PBEsol": 0.036}, "spin_in_its_sphere_in_HSE06": {"s": -0.002, "d": 0.019}, "isotropic_a_MHz": {"HSE06": -9.43, "DD-PBE0": -9.49, "r²SCAN": -11.8, "PBEsol": -6.9}, "axial_b_MHz": {"HSE06": 2.82, "DD-PBE0": 3.2, "r²SCAN": 4.24, "PBEsol": 4.53}, "principal_values_in_HSE06_MHz": [-12.4, -12.0, -3.79], "axis_of_b_in_HSE06": "0.01 -0.02 1.00", "quadrupole_coupling_eQVzz/h_MHz": {"HSE06": 10.4, "DD-PBE0": 10.7, "r²SCAN": 11.9, "PBEsol": 11.8}, "η_in_HSE06": 0.15}, {"nucleus": "¹⁷O", "count": 1, "role": "the one with the most spin in HSE06", "place_Å": "0.20 0.29 -2.12", "neighbours": "1 Ti at 1.96 Å, 1 Zn at 2.15 Å and 3 Sr at 2.51 to 3.01 Å", "spin_on_each_atom": {"HSE06": 0.525, "DD-PBE0": 0.496, "r²SCAN": 0.459, "PBEsol": 0.394}, "spin_in_its_sphere_in_HSE06": {"s": 0.009, "p": 0.445}, "isotropic_a_MHz": {"HSE06": -38.7, "DD-PBE0": -31.4, "r²SCAN": -60.1, "PBEsol": -18.5}, "core's_part_of_a_in_HSE06_MHz": 71.4, "axial_b_MHz": {"HSE06": -82.3, "DD-PBE0": -77.8, "r²SCAN": -72.4, "PBEsol": -59.9}, "principal_values_in_HSE06_MHz": [-203, 44.1, 43.2], "axis_of_b_in_HSE06": "0.58 0.60 -0.55", "quadrupole_coupling_eQVzz/h_MHz": {"HSE06": -10.0, "DD-PBE0": -9.46, "r²SCAN": -8.73, "PBEsol": -7.35}, "η_in_HSE06": 0.2}, {"nucleus": "¹⁷O", "count": 1, "place_Å": "1.25 1.38 -3.91", "from_the_nearest_atom_with_the_most_spin_Å": 2.34, "neighbours": "2 Ti at 1.98 to 2.10 Å and 3 Sr at 2.70 to 2.80 Å", "spin_on_each_atom": {"HSE06": 0.414, "DD-PBE0": 0.409, "r²SCAN": 0.386, "PBEsol": 0.353}, "spin_in_its_sphere_in_HSE06": {"s": 0.009, "p": 0.355}, "isotropic_a_MHz": {"HSE06": -48.7, "DD-PBE0": -41.7, "r²SCAN": -62.8, "PBEsol": -27.1}, "core's_part_of_a_in_HSE06_MHz": 57.3, "axial_b_MHz": {"HSE06": -65.6, "DD-PBE0": -64.4, "r²SCAN": -60.7, "PBEsol": -53.4}, "principal_values_in_HSE06_MHz": [-180, 17.4, 16.5], "axis_of_b_in_HSE06": "-0.25 -0.26 0.93", "quadrupole_coupling_eQVzz/h_MHz": {"HSE06": -6.84, "DD-PBE0": -6.68, "r²SCAN": -6.06, "PBEsol": -5.23}, "η_in_HSE06": 0.34}, {"nucleus": "¹⁷O", "count": 1, "place_Å": "2.69 2.77 -5.82", "from_the_nearest_atom_with_the_most_spin_Å": 5.1, "neighbours": "2 Ti at 1.89 to 2.08 Å and 3 Sr at 2.70 to 2.79 Å", "spin_on_each_atom": {"HSE06": 0.036, "DD-PBE0": 0.042, "r²SCAN": 0.05, "PBEsol": 0.06}, "spin_in_its_sphere_in_HSE06": {"s": 0.001, "p": 0.033}, "isotropic_a_MHz": {"HSE06": -5.79, "DD-PBE0": -5.4, "r²SCAN": -8.74, "PBEsol": -4.48}, "core's_part_of_a_in_HSE06_MHz": 5.38, "axial_b_MHz": {"HSE06": -6.19, "DD-PBE0": -6.98, "r²SCAN": -8.14, "PBEsol": -9.33}, "principal_values_in_HSE06_MHz": [-18.2, 0.45, 0.34], "axis_of_b_in_HSE06": "0.67 0.66 -0.34", "quadrupole_coupling_eQVzz/h_MHz": {"HSE06": 1.14, "DD-PBE0": 1.13, "r²SCAN": 1.13, "PBEsol": 1.05}, "η_in_HSE06": 0.9}, {"nucleus": "¹⁷O", "count": 1, "place_Å": "-1.50 -1.39 -0.24", "from_the_nearest_atom_with_the_most_spin_Å": 3.04, "neighbours": "1 Ti at 1.83 Å, 1 Zn at 2.06 Å and 3 Sr at 2.60 to 2.81 Å", "spin_on_each_atom": {"HSE06": 0.018, "DD-PBE0": 0.019, "r²SCAN": 0.022, "PBEsol": 0.023}, "spin_in_its_sphere_in_HSE06": {"s": 0.001, "p": 0.017}, "isotropic_a_MHz": {"HSE06": -5.46, "DD-PBE0": -5.1, "r²SCAN": -6.08, "PBEsol": -3.93}, "core's_part_of_a_in_HSE06_MHz": 2.68, "axial_b_MHz": {"HSE06": -3.27, "DD-PBE0": -3.47, "r²SCAN": -3.84, "PBEsol": -3.8}, "principal_values_in_HSE06_MHz": [-12.0, -2.21, -2.19], "axis_of_b_in_HSE06": "0.61 0.54 -0.58", "quadrupole_coupling_eQVzz/h_MHz": {"HSE06": -1.2, "DD-PBE0": -1.16, "r²SCAN": -1.17, "PBEsol": -0.91}, "η_in_HSE06": 0.31}, {"nucleus": "¹⁷O", "count": 2, "place_Å": "-1.41 1.48 0.01", "from_the_nearest_atom_with_the_most_spin_Å": 2.93, "neighbours": "1 Ti at 1.82 Å, 1 Zn at 2.05 Å and 4 Sr at 2.68 to 2.84 Å", "spin_on_each_atom": {"HSE06": 0.009, "DD-PBE0": 0.011, "r²SCAN": 0.014, "PBEsol": 0.018}, "spin_in_its_sphere_in_HSE06": {"p": 0.009}, "isotropic_a_MHz": {"HSE06": -2.83, "DD-PBE0": -2.94, "r²SCAN": -4.29, "PBEsol": -3.89}, "core's_part_of_a_in_HSE06_MHz": 1.45, "axial_b_MHz": {"HSE06": -1.87, "DD-PBE0": -2.09, "r²SCAN": -2.62, "PBEsol": -2.95}, "principal_values_in_HSE06_MHz": [-6.57, -0.98, -0.94], "axis_of_b_in_HSE06": "-0.59 0.53 0.61", "quadrupole_coupling_eQVzz/h_MHz": {"HSE06": -1.11, "DD-PBE0": -1.1, "r²SCAN": -1.17, "PBEsol": -1.08}, "η_in_HSE06": 0.16}, {"nucleus": "⁸⁷Sr", "count": 1, "place_Å": "0.00 2.79 -1.98", "from_the_nearest_atom_with_the_most_spin_Å": 2.51, "neighbours": "12 O at 2.51 to 2.97 Å", "spin_on_each_atom": {"HSE06": -0.004, "DD-PBE0": -0.004, "r²SCAN": -0.003, "PBEsol": -0.002}, "spin_in_its_sphere_in_HSE06": {"s": -0.003, "d": -0.003}, "isotropic_a_MHz": {"HSE06": 4.83, "DD-PBE0": 4.19, "r²SCAN": 4.84, "PBEsol": 2.8}, "axial_b_MHz": {"HSE06": -0.35, "DD-PBE0": -0.33, "r²SCAN": -0.29, "PBEsol": -0.27}, "principal_values_in_HSE06_MHz": [5.37, 4.98, 4.13], "axis_of_b_in_HSE06": "0.10 0.78 -0.62", "quadrupole_coupling_eQVzz/h_MHz": {"HSE06": -21.3, "DD-PBE0": -22.0, "r²SCAN": -23.6, "PBEsol": -23.7}, "η_in_HSE06": 0.4}, {"nucleus": "⁴⁷Ti", "count": 1, "place_Å": "-0.06 -0.11 -4.02", "from_the_nearest_atom_with_the_most_spin_Å": 1.96, "neighbours": "6 O at 1.86 to 2.04 Å", "spin_on_each_atom": {"HSE06": -0.036, "DD-PBE0": -0.032, "r²SCAN": -0.029, "PBEsol": -0.021}, "spin_in_its_sphere_in_HSE06": {"s": -0.002, "p": -0.003, "d": -0.035}, "isotropic_a_MHz": {"HSE06": 4.41, "DD-PBE0": 3.96, "r²SCAN": 5.53, "PBEsol": 3.0}, "core's_part_of_a_in_HSE06_MHz": -1.83, "axial_b_MHz": {"HSE06": 0.21, "DD-PBE0": 0.19, "r²SCAN": 0.22, "PBEsol": 0.15}, "principal_values_in_HSE06_MHz": [4.83, 4.31, 4.07], "axis_of_b_in_HSE06": "0.67 0.69 0.29", "quadrupole_coupling_eQVzz/h_MHz": {"HSE06": 22.0, "DD-PBE0": 21.9, "r²SCAN": 22.2, "PBEsol": 22.0}, "η_in_HSE06": 0.59}], "agreement_between_methods": {"about": "Each is against HSE06. The overlap is 1 − Σ|s − s′|/Σ(|s| + |s′|) over all atoms, and is 1 where their spins are the same. The counts and the mean are over the shells above that have a principal value of 5 MHz or more in HSE06, and the mean is of the changes' sizes, in the principal value whose axis lies nearest to that of HSE06's largest.", "DD-PBE0": {"overlap_of_the_atoms'_spins": 0.97, "shells_with_the_same_sign_of_a": "7 of 7", "same_strongest_shell": true, "mean_change_in_the_largest_principal_value_percent": 7}, "r²SCAN": {"overlap_of_the_atoms'_spins": 0.91, "shells_with_the_same_sign_of_a": "7 of 7", "same_strongest_shell": true, "mean_change_in_the_largest_principal_value_percent": 20}, "PBEsol": {"overlap_of_the_atoms'_spins": 0.82, "shells_with_the_same_sign_of_a": "7 of 7", "same_strongest_shell": true, "mean_change_in_the_largest_principal_value_percent": 26}}, "host_crystal": {"space_group": "I4/mcm", "primitive_cell_Å": ["-5.5178 0.0000 0.0000", "0.0000 -5.5178 0.0000", "2.7589 2.7589 3.9129"], "supercell_matrix": [[-2, 1, 0], [-1, -1, 1], [2, 1, 3]], "nearest_image_Å": 12.3}, "run_times": ["a rough start in PBEsol or PBEsol+U, an HSE06 relaxation, and the couplings in HSE06 and then in the three other methods, in VASP (130 atoms): 5,984 s on 16 vCPUs (AMD EPYC)."]}